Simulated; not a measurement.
{"formula": "Sc2PtAl8", "space_group": "P4/mmm", "property": "Bader charges", "method": {"name": "r²SCAN, with Bader's analysis of the density", "program": "our DFT code", "known_error": "In our tests on over 100 crystals, our DFT code's and VASP's mean charges of an element differed by 0.01 e in the median, and by about 0.3 e at most, in perchlorates, where our DFT code's match a calculation with all the electrons."}, "notes": ["Sites are numbered by element in the order of the structure's list, and are given only where an element's atoms differ by 0.05 e or more.", "A Bader charge is not an oxidation state: in a salt it's usually smaller, and in an alloy it also counts how the atoms share the space.", "Our own script averages the atoms' charges, and gives any maximum of the density on a bond between two like atoms of a non-metal or metalloid to those atoms.", "Electrons between the atoms, as in an electride, count as an atom's unless the density has a maximum there.", "The values leave out spin–orbit coupling."], "structure": {"cell": {"a": 4.179, "c": 10.821}, "sites": [["Sc", "2g", 0, 0, 0.3147], ["Pt", "1a", 0, 0, 0], ["Al", "2e", 0, 0.5, 0.5], ["Al", "2h", 0.5, 0.5, 0.3093], ["Al", "4i", 0, 0.5, 0.1308]], "relaxed_in": "r²SCAN", "starting_structure": "a calculated one from the Alexandria database"}, "values": {"mean_charges_e": {"Sc": 1.29, "Pt": -4.66, "Al": 0.26}, "charges_of_unlike_sites_e": {"Al1": -0.46, "Al2": -0.42, "Al3": 0.96}, "mean_basin_volumes_Å3": {"Sc": 11.6, "Pt": 38.8, "Al": 15.9}}, "ground_state": {"method": "r²SCAN", "program": "our DFT code", "energy_above_hull_meV_per_atom": 24, "magnetic_order": "none"}, "run_times": {"this_property": ["Our DFT code, r²SCAN single point with Bader charges (11 atoms, 432 k-points): 20 s on 4 vCPUs (AMD EPYC)."]}}